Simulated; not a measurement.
{"formula": "InSb3", "space_group": "Cmcm", "property": "Mössbauer parameters", "of": {"nucleus": "121Sb"}, "method": {"name": "r²SCAN+rVV10", "program": "dft", "known_error": "In our tests its isomer shifts missed 16 measured ones by 0.5 mm/s on average, and its quadrupole couplings missed 83 measured ones of various elements, three of them Sb's, by 10% in the median."}, "notes": ["The parameters are for atoms at rest. Velocities are for the γ ray of 37.13 keV. The coupling is eQVzz, for the ground level's tabulated quadrupole moment Q of −543 mb (Stone, IAEA, INDC(NDS)-0833, 2021). A site's number counts its element's sites in the structure's order.", "The isomer shift is against InSb, from the density at the nucleus by a straight line that is fitted to the measured shifts of 16 sites. In our tests that line put InSb itself at +0.47 mm/s, and not at zero. How well it ranks similar crystals hasn't been tested.", "Spin–orbit coupling is left out, which can move the gradients at and beside In and Sb. In our tests it moved some heavy elements' by next to nothing, and Bi's in Bi₂Se₃ by over half."], "caution": "Some of these results are doubtful; see the notes after them.", "structure": {"cell": {"a": 8.662, "b": 8.976, "c": 6.017}, "sites": [["In", "4c", 0, 0.2319, 0.25], ["Sb", "4c", 0, 0.7292, 0.25], ["Sb", "8g", 0.2414, 0.5126, 0.25]], "relaxed_in": "r²SCAN+rVV10", "starting_structure": "a calculated one from the Alexandria database"}, "values": {"sites": {"Sb1": {"isomer_shift_mm_per_s": -1.74, "quadrupole_coupling_mm_per_s": 5.48, "Vzz_1e21_V_per_m2": -12.5, "asymmetry": 0.42, "Vzz_axis": "along c (towards a neighbouring In)"}, "Sb2": {"isomer_shift_mm_per_s": -1.89, "quadrupole_coupling_mm_per_s": 8.47, "Vzz_1e21_V_per_m2": -19.3, "asymmetry": 0.41, "Vzz_axis": "towards a neighbouring In"}}, "mean_isomer_shift_mm_per_s": -1.84}, "ground_state": {"method": "r²SCAN+rVV10", "program": "dft", "energy_above_hull_meV_per_atom": 73, "magnetic_order": "none"}, "notes_on_the_results": {"notes": ["At Sb1, a coarser mesh of k-points changes the quadrupole coupling by 0.33 mm/s.", "By Löwdin's projections, Sb1's valence shell holds 1.67 s and 3.25 p electrons, of which the p orbital along the axis of Vzz holds 1.18 electrons, and the two across it 1.03 each on average; Sb2's valence shell holds 1.69 s and 3.24 p electrons, of which the p orbital along the axis of Vzz holds 1.22 electrons, and the two across it 1.01 each on average. These counts move charge from anions to cations, so they compare only between sites with like neighbours, and to about 0.03 electron. In our tests such counts followed large changes of a gradient, but not always those of about 10%. In a few test crystals an s electron was worth about −19 mm/s of shift, and a p electron +1."]}, "run_times": {"this_property": ["r²SCAN+rVV10 single point with electric field gradients, 2 runs (8 atoms): 14 s (1,764 k-points) and 17 s (800 k-points) on 16 vCPUs.", "r²SCAN+rVV10 single point (8 atoms, 360 k-points): 50 s on 4 vCPUs (Intel Xeon).", "Together these used 12 vCPU-minutes."]}}